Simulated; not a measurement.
{"step": "Ta(NH)Cl* → Ta(NH)* + Cl*", "face": "ε-TaN(10-11)", "about": "Part of a network of reactions for the thermal atomic layer deposition of TaN on itself. The slab was cut from the crystal at rev-vdW-DF2's lattice (a = 5.210, c = 2.913 Å), and is 9.2 Å thick, with its lowest 58% of atoms held and N outermost. In rev-vdW-DF2 it had the lowest surface energy of 12 endings with the film's own formula, of 4 low-index faces that aren't polar, each in its smallest cell. In rev-vdW-DF2's tests of this slab with Cl, CO and an adatom, a finer k-mesh than the energies' moved an energy of adsorption by up to 0.02 eV (0.7%), a wider cell (where the site was the same) by 0.006 eV (0.3%), and more held layers by 0.03 eV (1.1%), where the percentages are of those energies' mean size. Vibrations are taken on a rigid slab, so by the reduced mass the stretch of a bond to one of its N, other than H's, can be a quarter or more too low. The film is taken to be this form of the crystal, though it may grow in another, or be amorphous.", "method": "Plane-wave PAW DFT in our DFT code. rev-vdW-DF2 made the structures and vibrations, from starts that learned potentials proposed, and r²SCAN+rVV10, optB88-vdW and RPBE are single points on those structures. optB88-vdW is close kin to rev-vdW-DF2, so their agreement shows little, and RPBE has no dispersion, so it binds large fragments too weakly. A star marks what is adsorbed. Each fragment is alone in its cell on a clean face, where a film that grows is crowded and rough. Energies are electronic, with no zero-point energy unless they say so. The slab is Ta48N48, with its lowest 56 atoms held, in a cell of 1.12 nm² by 25 Å, with a dipole correction. Its k-mesh is 2×2 shifted for structures and 3×3 shifted for energies, which are extrapolated from a Gaussian smearing of 0.2 eV. Each energy had a search for lower electronic states. rev-vdW-DF2's also tested for a magnet, and the other methods have spin only where it found one. Wavenumbers are with the slab held still, so by the reduced mass the stretch of a bond to one of its atoms is too low, by up to about half where that atom is much the lighter. Reactants and products are each at their lowest found, and apart, from runs that aren't among those timed here. Atoms count as bonded within 1.22 times the sum of their covalent radii plus 0.1 Å, and hollows of different stacking aren't told apart.", "search": "The learned potential PET-MAD began 18 scans and 40 guesses with the bonds half made, and refined the lowest, which it also tried at 24 other places. Another learned potential climbed from 32 copies of the lowest tops. DFT tried 3 of the lowest paths, and a lower one may exist. Moves between sites and conformers are taken to be faster than the step. One calculator jumped between all these structures, which is the likely cause of any warning on its trajectory's energy.", "known_errors": ["Against 15 barriers of small molecules on Ru, Rh, Ir and NiAl, derived from measurements (three are those of functionals that match molecular beams, one of them RPBE), the mean absolute error was 0.41 eV (46% of the mean size) in rev-vdW-DF2, 0.50 (55%) in r²SCAN+rVV10, 0.35 (39%) in optB88-vdW and 0.16 (18%) in RPBE. On average rev-vdW-DF2 put the 7 from the gas 0.56 eV (77%) too low, the 5 splittings on the surface 0.29 eV (31%) too low and the 3 recombinations 0.28 eV (22%) too high. In rev-vdW-DF2, 29 differences between them of over 0.2 eV (0.87 on average) were 58% off, and 86% had the right sign. So rev-vdW-DF2 missed our pass mark (0.2 eV and 25%, with differences under 50% off and 85% right in sign). RPBE met it. Trends between faces are barely tested. No measured case had a halogen, a precursor or a large ligand, or was on Mo or a silicide.", "In all 26 whole reactions that were checked against tabulated enthalpies (of metal halides, carbonyls and RuO₄), all four methods put the way from the gaseous precursor to the film too far uphill, by a mean 1.6 to 1.9 eV a molecule (47% to 57% of the mean size). Their spread doesn't show this error, and how it's shared among the steps is unknown.", "A random 162 steps were searched again on PET-MAD alone, about three times as hard and from another seed. In rev-vdW-DF2 its top was over 0.1 eV lower (about 14% of a typical barrier) in 24, and that much higher in 11. Only 10 of the lower ones were converged saddles that lead to the products, and those were at most 0.5 eV lower.", "As a test of the program alone, VASP made r²SCAN+rVV10 single points on the same structures for 1099 steps of smaller fragments without spin. Its barriers differed from our DFT code's by a mean 0.004 eV (0.6% of their mean size), and by at most 0.03."], "outcome": "The top is a saddle that was converged on DFT's forces, with a negative curvature along its mode. DFT relaxations from its two sides gave the structures before and after it. Those could stop at 0.05 eV/Å, so either may be a shelf and no true minimum.", "top_above_the_reactants_eV": {"rev-vdW-DF2": 0.62, "r²SCAN+rVV10": 0.67, "optB88-vdW": 0.6, "RPBE": 0.86, "range": "0.26 eV, 38% of their mean size (0.07 eV without RPBE)"}, "reaction_energy_eV": {"rev-vdW-DF2": 0.25, "r²SCAN+rVV10": 0.32, "optB88-vdW": 0.22, "RPBE": 0.56, "range": "0.34 eV, 101% of their mean size (0.10 eV without RPBE)", "signs": "agree"}, "rates": {"about": "By transition-state theory, at kT/h over the highest in free energy of the top and the two sides, with no tunnelling, diffusion or count of equivalent paths. Where two fragments meet, a constant is per site, and is to be multiplied by both coverages. The adsorbate's atoms vibrate harmonically on a rigid slab, with imaginary modes and those under 50 cm⁻¹ raised to that, which understates the entropy of what is loosely bound.", "°C": [200, 300, 400], "forward": {"rev-vdW-DF2_zero_point_change_to_the_top_eV": -0.02, "rev-vdW-DF2_prefactor_over_the_top_at_300_°C_per_s": "1.6e+12", "log10_rate_constant_per_s": {"rev-vdW-DF2": [5.8, 6.9, 7.7], "r²SCAN+rVV10": [5.3, 6.5, 7.4], "optB88-vdW": [6.0, 7.1, 7.9], "RPBE": [3.2, 4.8, 5.9], "range": [2.8, 2.3, 2.0], "range_without_RPBE": [0.7, 0.6, 0.5]}}, "backward": {"rev-vdW-DF2_zero_point_change_to_the_top_eV": -0.01, "rev-vdW-DF2_prefactor_over_the_top_at_300_°C_per_s": "3.4e+12", "log10_rate_constant_per_s": {"rev-vdW-DF2": [8.6, 9.3, 9.8], "r²SCAN+rVV10": [8.9, 9.5, 10.0], "optB88-vdW": [8.6, 9.3, 9.8], "RPBE": [9.4, 10.0, 10.3], "range": [0.8, 0.7, 0.5], "range_without_RPBE": [0.3, 0.2, 0.2]}}}, "in_rev-vdW-DF2": {"apart": {"Ta(NH)Cl*": "Ta to 1 N and 4 Ta; N to 2 Ta", "Ta(NH)*": "Ta to 1 N and 4 Ta; N to 2 Ta", "Cl*": "Cl to 2 Ta"}, "along_the_path": {"before": {"eV_against_the_top_on_the_structures_mesh": -0.29, "parting_Ta1–Cl2_Å": 2.49, "bonded": "Ta to 1 N and 4 Ta; Cl to 1 Ta; N to 2 Ta"}, "top": {"eV_against_the_top_on_the_structures_mesh": 0.0, "parting_Ta1–Cl2_Å": 3.19, "bonded": "Ta to 1 N and 4 Ta; Cl to 1 Ta; N to 2 Ta"}, "after": {"eV_against_the_top_on_the_structures_mesh": -0.38, "parting_Ta1–Cl2_Å": 3.97, "bonded": "Ta to 1 N and 4 Ta; Cl to 2 Ta; N to 2 Ta"}}, "at_the_top": {"bonds_to_the_slab_Å": {"Ta1–N(s)": [2.03], "Ta1–Ta(s)": [2.7, 2.73, 3.22, 3.31], "Cl2–Ta(s)": [2.45], "N3–Ta(s)": [2.15, 2.33]}, "own_bonds_Å": {"Ta1–N3": 2.02, "N3–H4": 1.03}, "bader_charge_e": -0.79, "bader_charges_e": {"Ta1": 0.98, "Cl2": -0.67, "N3": -1.48, "H4": 0.38}, "work_function_eV": {"clean": 4.28, "with_it": 3.96}, "d_band_centre_of_the_bonded_atoms_when_clean_eV": 0.9, "largest_move_of_a_slab_atom_Å": 0.21, "wavenumbers_cm-1": "94i 64 101 124 180 267 268 461 524 666 748 3315", "structure_Å": "Ta1 0.00 0.00 1.19; Cl2 -0.72 -3.05 1.79; N3 -1.34 1.49 0.91; H4 -2.03 1.79 1.62; Ta(s) 0.94 0.37 -1.31; Ta(s) -2.54 0.37 -0.76; Ta(s) -0.50 -2.11 -0.46; Ta(s) -0.38 2.84 -0.47; N(s) 1.33 -1.15 0.17"}}, "run_times": ["a search for a fragment's poses with the learned potential PET-MAD (100 atoms): 489 s on 16 vCPUs (AMD EPYC).", "a search for a step's saddles with the learned potential PET-MAD (100 atoms): 1,127 s on 16 vCPUs (AMD EPYC).", "rev-vdW-DF2 search for a saddle and its ends in our DFT code, with the learned potential PET-MAD choosing the steps, 2 runs (100 atoms): 851 to 1,297 s each on 16 vCPUs (AMD EPYC, Intel Xeon).", "rev-vdW-DF2 relaxation of a slab in our DFT code (96 atoms): 72 s on 16 vCPUs (AMD EPYC).", "rev-vdW-DF2 single point on a slab in our DFT code, with a search for lower electronic states, 3 runs (96 to 100 atoms): 51 to 1,028 s each on 16 vCPUs (AMD EPYC, Intel Xeon).", "r²SCAN+rVV10 single point on a slab in our DFT code, with a search for lower electronic states, 2 runs (96 to 100 atoms): 514 to 617 s each on 16 vCPUs (Intel Xeon).", "optB88-vdW single point on a slab in our DFT code, with a search for lower electronic states, 2 runs (96 to 100 atoms): 78 to 114 s each on 16 vCPUs (AMD EPYC).", "RPBE single point on a slab in our DFT code, with a search for lower electronic states, 2 runs (96 to 100 atoms): 71 to 153 s each on 16 vCPUs (AMD EPYC, Intel Xeon).", "searches for saddles and their ends with a learned potential, and not DFT (100 atoms): 27 s on one shared H100.", "rev-vdW-DF2 force constants of an adsorbate by finite differences in our DFT code (100 atoms): 585 s on 16 vCPUs (AMD EPYC)."]}